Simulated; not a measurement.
{"series": "Responses to fields and strains: AlN with n Zn on cation sites and n Ti on cation sites, in a cell of 48 formula units, as a film at 0% strain", "what_changes": "the number n", "about": "These values are gathered from the members' own records, and the series may have further members that aren't given here. A pair of members is compared in the methods that have both. The methods disagree on it if two put it in opposite orders, each by more than any stated margin, and it's otherwise too close to tell if one is within that margin. Signs are counted likewise. A percentage is null where the mean size is within the margin. Agreement between methods doesn't show that they're right.", "quantities": [{"quantity": "the wurtzite phase's static permittivity along c", "methods_and_checks": ["DFT, for one domain at 0 K, from structures that the learned potential PET-MAD proposed. Each functional has its own relaxations. Against measurements, the static permittivity of stress-free cells in r²SCAN+rVV10 had errors of −35 to +15% (9 values) in AlN and its alloys."], "members": [{"member": "n = 0 (Al48N48)", "r²SCAN+rVV10": 9.15, "r²SCAN": 9.17, "PBEsol": 9.8, "LDA": 9.53}, {"member": "n = 4 (Al40Zn4Ti4N48)", "r²SCAN+rVV10": 11.44, "r²SCAN": 11.48, "PBEsol": 12.3, "LDA": 12.01}, {"member": "n = 8 (Al32Zn8Ti8N48)", "r²SCAN+rVV10": 12.3, "r²SCAN": 12.35, "PBEsol": 13.28, "LDA": 12.98}], "agreement": {"margin": 0.05, "all methods": {"on_each_member's_sign": {"agree": 3, "disagree": 0}, "on_each_pair's_order": {"agree": 3, "disagree": 0}}, "r²SCAN against r²SCAN+rVV10": {"on_each_member's_sign": {"agree": 3, "disagree": 0}, "on_each_pair's_order": {"agree": 3, "disagree": 0}, "mean_difference": 0.0367, "mean_absolute_difference_as_percent_of_the_mean_size": 0.3, "mean_absolute_difference_in_changes_between_members_as_percent_of_their_mean_size": 1.0}, "PBEsol against r²SCAN+rVV10": {"on_each_member's_sign": {"agree": 3, "disagree": 0}, "on_each_pair's_order": {"agree": 3, "disagree": 0}, "mean_difference": 0.83, "mean_absolute_difference_as_percent_of_the_mean_size": 7.6, "mean_absolute_difference_in_changes_between_members_as_percent_of_their_mean_size": 10.5}, "LDA against r²SCAN+rVV10": {"on_each_member's_sign": {"agree": 3, "disagree": 0}, "on_each_pair's_order": {"agree": 3, "disagree": 0}, "mean_difference": 0.543, "mean_absolute_difference_as_percent_of_the_mean_size": 5.0, "mean_absolute_difference_in_changes_between_members_as_percent_of_their_mean_size": 9.5}}}, {"quantity": "the wurtzite phase's e33, in C/m²", "methods_and_checks": ["DFT, for one domain at 0 K, from structures that the learned potential PET-MAD proposed. Each functional has its own relaxations. Against measurements, the constants e of stress-free cells in r²SCAN+rVV10 had errors of −13 to +24% (14 values) in AlN and its alloys."], "members": [{"member": "n = 0 (Al48N48)", "r²SCAN+rVV10": 1.51, "r²SCAN": 1.47, "PBEsol": 1.59, "LDA": 1.65}, {"member": "n = 4 (Al40Zn4Ti4N48)", "r²SCAN+rVV10": 1.74, "r²SCAN": 1.67, "PBEsol": 1.83, "LDA": 1.92}, {"member": "n = 8 (Al32Zn8Ti8N48)", "r²SCAN+rVV10": 1.61, "r²SCAN": 1.53, "PBEsol": 1.7, "LDA": 1.82}], "agreement": {"margin": 0.015, "all methods": {"on_each_member's_sign": {"agree": 3, "disagree": 0}, "on_each_pair's_order": {"agree": 3, "disagree": 0}}, "r²SCAN against r²SCAN+rVV10": {"on_each_member's_sign": {"agree": 3, "disagree": 0}, "on_each_pair's_order": {"agree": 3, "disagree": 0}, "mean_difference": -0.0633, "mean_absolute_difference_as_percent_of_the_mean_size": 3.9, "mean_absolute_difference_in_changes_between_members_as_percent_of_their_mean_size": 17.4}, "PBEsol against r²SCAN+rVV10": {"on_each_member's_sign": {"agree": 3, "disagree": 0}, "on_each_pair's_order": {"agree": 3, "disagree": 0}, "mean_difference": 0.0867, "mean_absolute_difference_as_percent_of_the_mean_size": 5.3, "mean_absolute_difference_in_changes_between_members_as_percent_of_their_mean_size": 4.3}, "LDA against r²SCAN+rVV10": {"on_each_member's_sign": {"agree": 3, "disagree": 0}, "on_each_pair's_order": {"agree": 3, "disagree": 0}, "mean_difference": 0.177, "mean_absolute_difference_as_percent_of_the_mean_size": 10.9, "mean_absolute_difference_in_changes_between_members_as_percent_of_their_mean_size": 30.4}}}, {"quantity": "the wurtzite phase's d33 with its plane clamped, in pm/V", "methods_and_checks": ["DFT, for one domain at 0 K, from structures that the learned potential PET-MAD proposed. Each functional has its own relaxations. Against measurements, the constants d of stress-free cells in r²SCAN+rVV10 had errors of −22 to +28% (9 values) in AlN and its alloys."], "members": [{"member": "n = 0 (Al48N48)", "r²SCAN+rVV10": 3.93, "r²SCAN": 3.82, "PBEsol": 4.48, "LDA": 4.44}, {"member": "n = 4 (Al40Zn4Ti4N48)", "r²SCAN+rVV10": 5.24, "r²SCAN": 5.06, "PBEsol": 6.02, "LDA": 6.04}, {"member": "n = 8 (Al32Zn8Ti8N48)", "r²SCAN+rVV10": 5.42, "r²SCAN": 5.14, "PBEsol": 6.21, "LDA": 6.36}], "agreement": {"margin": 0.05, "all methods": {"on_each_member's_sign": {"agree": 3, "disagree": 0}, "on_each_pair's_order": {"agree": 3, "disagree": 0}}, "r²SCAN against r²SCAN+rVV10": {"on_each_member's_sign": {"agree": 3, "disagree": 0}, "on_each_pair's_order": {"agree": 3, "disagree": 0}, "mean_difference": -0.19, "mean_absolute_difference_as_percent_of_the_mean_size": 3.9, "mean_absolute_difference_in_changes_between_members_as_percent_of_their_mean_size": 11.4}, "PBEsol against r²SCAN+rVV10": {"on_each_member's_sign": {"agree": 3, "disagree": 0}, "on_each_pair's_order": {"agree": 3, "disagree": 0}, "mean_difference": 0.707, "mean_absolute_difference_as_percent_of_the_mean_size": 14.5, "mean_absolute_difference_in_changes_between_members_as_percent_of_their_mean_size": 16.1}, "LDA against r²SCAN+rVV10": {"on_each_member's_sign": {"agree": 3, "disagree": 0}, "on_each_pair's_order": {"agree": 3, "disagree": 0}, "mean_difference": 0.75, "mean_absolute_difference_as_percent_of_the_mean_size": 15.4, "mean_absolute_difference_in_changes_between_members_as_percent_of_their_mean_size": 28.9}}}, {"quantity": "the wurtzite phase's thickness coupling kt², in %", "methods_and_checks": ["DFT, for one domain at 0 K, from structures that the learned potential PET-MAD proposed. Each functional has its own relaxations. Against measurements, the coupling of stress-free cells in r²SCAN+rVV10 had errors of −4 to +94% (7 values) in AlN and its alloys."], "members": [{"member": "n = 0 (Al48N48)", "r²SCAN+rVV10": 6.8, "r²SCAN": 6.5, "PBEsol": 7.6, "LDA": 8.0}, {"member": "n = 4 (Al40Zn4Ti4N48)", "r²SCAN+rVV10": 8.2, "r²SCAN": 7.7, "PBEsol": 9.2, "LDA": 9.8}, {"member": "n = 8 (Al32Zn8Ti8N48)", "r²SCAN+rVV10": 7.4, "r²SCAN": 6.7, "PBEsol": 8.3, "LDA": 9.1}], "agreement": {"margin": 0.15, "all methods": {"on_each_member's_sign": {"agree": 3, "disagree": 0}, "on_each_pair's_order": {"agree": 3, "disagree": 0}}, "r²SCAN against r²SCAN+rVV10": {"on_each_member's_sign": {"agree": 3, "disagree": 0}, "on_each_pair's_order": {"agree": 3, "disagree": 0}, "mean_difference": -0.5, "mean_absolute_difference_as_percent_of_the_mean_size": 6.7, "mean_absolute_difference_in_changes_between_members_as_percent_of_their_mean_size": 28.6}, "PBEsol against r²SCAN+rVV10": {"on_each_member's_sign": {"agree": 3, "disagree": 0}, "on_each_pair's_order": {"agree": 3, "disagree": 0}, "mean_difference": 0.9, "mean_absolute_difference_as_percent_of_the_mean_size": 12.1, "mean_absolute_difference_in_changes_between_members_as_percent_of_their_mean_size": 14.3}, "LDA against r²SCAN+rVV10": {"on_each_member's_sign": {"agree": 3, "disagree": 0}, "on_each_pair's_order": {"agree": 3, "disagree": 0}, "mean_difference": 1.5, "mean_absolute_difference_as_percent_of_the_mean_size": 20.1, "mean_absolute_difference_in_changes_between_members_as_percent_of_their_mean_size": 35.7}}}, {"quantity": "the wurtzite phase's C33, in GPa", "methods_and_checks": ["DFT, for one domain at 0 K, from structures that the learned potential PET-MAD proposed. Each functional has its own relaxations. Against measurements, the stiffness of stress-free cells in r²SCAN+rVV10 had errors of −16 to +14% (19 values) in AlN and its alloys."], "members": [{"member": "n = 0 (Al48N48)", "r²SCAN+rVV10": 384.0, "r²SCAN": 384.0, "PBEsol": 354.0, "LDA": 371.0}, {"member": "n = 4 (Al40Zn4Ti4N48)", "r²SCAN+rVV10": 331.0, "r²SCAN": 331.0, "PBEsol": 304.0, "LDA": 318.0}, {"member": "n = 8 (Al32Zn8Ti8N48)", "r²SCAN+rVV10": 297.0, "r²SCAN": 298.0, "PBEsol": 274.0, "LDA": 286.0}], "agreement": {"margin": 1.5, "all methods": {"on_each_member's_sign": {"agree": 3, "disagree": 0}, "on_each_pair's_order": {"agree": 3, "disagree": 0}}, "r²SCAN against r²SCAN+rVV10": {"on_each_member's_sign": {"agree": 3, "disagree": 0}, "on_each_pair's_order": {"agree": 3, "disagree": 0}, "mean_difference": 0.333, "mean_absolute_difference_as_percent_of_the_mean_size": 0.1, "mean_absolute_difference_in_changes_between_members_as_percent_of_their_mean_size": 1.1}, "PBEsol against r²SCAN+rVV10": {"on_each_member's_sign": {"agree": 3, "disagree": 0}, "on_each_pair's_order": {"agree": 3, "disagree": 0}, "mean_difference": -26.7, "mean_absolute_difference_as_percent_of_the_mean_size": 7.9, "mean_absolute_difference_in_changes_between_members_as_percent_of_their_mean_size": 8.0}, "LDA against r²SCAN+rVV10": {"on_each_member's_sign": {"agree": 3, "disagree": 0}, "on_each_pair's_order": {"agree": 3, "disagree": 0}, "mean_difference": -12.3, "mean_absolute_difference_as_percent_of_the_mean_size": 3.7, "mean_absolute_difference_in_changes_between_members_as_percent_of_their_mean_size": 2.3}}}]}